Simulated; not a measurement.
{"material": "Hf0.5Zr0.5O2 with Ti on 12.5% of the cation sites, as a (111) film at 0% biaxial strain", "series": ["Hf0.5Zr0.5O2 with n Ti on cation sites, in a cell of 32 formula units, as a (111) film at 0% strain: the number n changes", "Hf0.5Zr0.5O2 with 4 X on cation sites, in a cell of 32 formula units, as a (111) film at 0% strain: the element X changes", "Fluorite oxides with 4 Ti on cation sites, in a cell of 32 formula units, as a (111) film at 0% strain: the host changes", "Hf0.5Zr0.5O2 with 4 Ti on cation sites, in a cell of 32 formula units, as a (111) film: the strain changes"], "method": "Plane-wave PAW DFT in our DFT code, with static nuclei, in a neutral periodic cell of 32 formula units, Hf14Zr14Ti4O64. Structures were searched with the learned potential PET-MAD, which also proposed the steps, and relaxed on r²SCAN+rVV10's forces at the k-point (¼, ¼, ¼). Values in r²SCAN, PBEsol and LDA are each relaxed again in that functional, on its own lattice, and HSE06's are single points on the r²SCAN+rVV10 structures. Energies, gaps and charges are taken on four k-points that include Γ, after a search for lower electronic states, which also tries spin in the main method, and in the others if the gap is narrow. A gap is between the last filled and the first empty level there, a defect's included. The smooth cutoff is centred at 570 eV, or 510 eV in HSE06. The film is a bulk cell with no surfaces, whose plane is held at this strain from the same composition's stress-free polar phase (positive is tensile). It can stretch and shear out of that plane. The polar phase's long axis is a, its polar and spacer layers alternate along b, and its polar axis is c. Space groups are those of the pure oxides. Each phase was tested for a plateau by relaxing its atoms further, towards 0.001 eV/Å, and then its cell if they moved, and any fall of over 0.5 meV per formula unit was kept. The cations are in one fixed quasi-random arrangement. Coordinations are Hoppe's effective ones, with their weighted bond lengths. The search for the tetragonal phase leans against forms in which Hf and Zr lose their eighth bond, and of two searches for a sevenfold phase, one that keeps it whole is preferred to one that half collapses. Each rival phase is clamped to the same plane, in the lowest of the orientations that fit it best. The polar phase has the film's named orientation, and is listed again in its own lowest one, which is the fair match for its rivals. Lattices are in the first one's axes. The orientations that are tried follow the pure phase's shape and symmetry, so with dopants or vacancies an untried one can lie lower. The other methods keep the main one's orientations, which needn't be their lowest, as the functionals differ in how far they favour a denser one. A phase that wasn't found may last in an orientation that fits less well. Two cells' levels are lined up by the mean electrostatic potential at their O atoms. There is no vibrational, surface or interface energy.", "known_errors": ["The checks against measurements give mean differences, for r²SCAN+rVV10 unless another method is named. Our marks were set beforehand. A value's is in brackets, and changes between compositions or stresses have to be within 50% of their size, with 80% going the right way.", "The polar phase's lattice constants, against measured ones of HfO2 with Ce, Y or Zr and of ZrO2: 0.6% off on 16 values (mark 1%). This met our marks.", "The HSE06 gap, against a film of Hf0.5Zr0.5O2: 6% too high on 1 value (mark 10%). This met our marks.", "The tetragonal phase's energy over the monoclinic's at 0 K, against the heats of that change in hot HfO2 and ZrO2: 28% too high on 2 values (mark 30%); the change is 98% off. This missed our marks.", "Whether the dopants with which one lab found a high remanent polarisation (Y, La, Sr, Ba, Nd, Sm and Er) favour polar over monoclinic HfO2, at 6.25%, more than those with a low one (Al, Ga, In, Mg, Co and Ni): 42 of 42 pairs go the right way. This met our marks. The order within either group wasn't tested.", "Which way HfO2's phases move with more Y, Sr, Ba, Mg or Ce, against experiment: 5 of 6 go the right way. This met our marks. The wrong one is Mg's.", "Other dopants weren't checked, nor the effects of vacancies or strain.", "VASP's r²SCAN+rVV10 differs by 6% on 23 energies (of 36 meV per formula unit on average).", "In undoped crystals, on 33 energies (of 47 meV per formula unit on average), the differences from the RPA are 6% for r²SCAN+rVV10, 33% for r²SCAN, 13% for PBEsol, 35% for LDA and 50% for HSE06.", "A doped cell's stress-free phases are searched twice, the second time harder. So a lower form may remain.", "Another quasi-random arrangement of the dopants changed 84 energies between phases by 24% on average, and 28 meV per formula unit at most."], "doubts": ["Some of these results are doubtful; see the notes after them."], "energy_over_the_polar_phase_meV_per_formula_unit": {"monoclinic (P2₁/c)": {"r²SCAN+rVV10": 23.0, "r²SCAN": 3.3, "PBEsol": 15.4, "LDA": 39.9, "HSE06": -13.9, "methods_agree_on_the_sign": "no"}, "antipolar orthorhombic (Pbca)": {"r²SCAN+rVV10": -9.9, "r²SCAN": -2.0, "PBEsol": -8.2, "LDA": -12.2, "HSE06": -0.1, "methods_agree_on_the_sign": "too close to tell"}, "tetragonal (P4₂/nmc)": {"r²SCAN+rVV10": 24.8, "PBEsol": 25.0, "LDA": 29.2, "HSE06": 13.0, "methods_agree_on_the_sign": "yes among these, but there is no value in r²SCAN"}, "best-oriented polar": {"r²SCAN+rVV10": 0.0, "r²SCAN": 0.0, "PBEsol": 0.0, "LDA": 0.0, "HSE06": 0.0, "methods_agree_on_the_sign": "too close to tell"}}, "lowest_of_these": {"r²SCAN+rVV10": "antipolar", "r²SCAN": "antipolar or polar or best-oriented polar (within 2 meV)", "PBEsol": "antipolar", "LDA": "antipolar", "HSE06": "monoclinic"}, "changes": {"from": "Hf0.5Zr0.5O2 with Ti on 12.5% of the cation sites, stress-free", "the monoclinic (P2₁/c) phase's energy over that of the polar phase in the film's named orientation, in meV per formula unit": {"r²SCAN+rVV10": 67.3, "r²SCAN": 62.3, "PBEsol": 77.8, "LDA": 91.1, "HSE06": 55.4, "methods_agree_on_the_sign": "yes"}, "the antipolar orthorhombic (Pbca) phase's energy over that of the polar phase in the film's named orientation, in meV per formula unit": {"r²SCAN+rVV10": 1.2, "PBEsol": 1.0, "LDA": 0.4, "HSE06": 1.1, "methods_agree_on_the_sign": "too close to tell"}, "the tetragonal (P4₂/nmc) phase's energy over that of the polar phase in the film's named orientation, in meV per formula unit": {"r²SCAN+rVV10": -0.7, "PBEsol": -0.5, "LDA": 0.6, "HSE06": -1.6, "methods_agree_on_the_sign": "too close to tell among these, but there is no value in r²SCAN", "note": "In the other case the tetragonal cell has lost many of its eighth bonds. Its record lists a further doubt on this."}, "the polar phase's gap, in eV": {"r²SCAN+rVV10": 0.01, "r²SCAN": 0.01, "PBEsol": 0.0, "LDA": 0.0, "HSE06": 0.01, "methods_agree_on_the_sign": "too close to tell"}, "the polar phase's last filled and first empty levels, in eV": {"HSE06": [0.0, 0.0]}}, "phases": {"polar orthorhombic (Pca2₁)": {"search": "PET-MAD relaxed 17 starts, of which 17 kept this phase, and r²SCAN+rVV10 refined 1.", "r²SCAN+rVV10": {"a_b_c_A": [5.24, 4.991, 5.036], "volume_per_cation_site_A3": 32.92, "by_element": {"Ti": {"coordination": 6.0, "bond_A": 2.011, "bader_charge_e": 2.36}, "Hf": {"coordination": 6.7, "bond_A": 2.126, "bader_charge_e": 2.73}, "Zr": {"coordination": 6.7, "bond_A": 2.139, "bader_charge_e": 2.69}, "O": {"coordination": 3.3, "bond_A": 2.113, "bader_charge_e": -1.33}}, "mean_anion_shifts_from_fluorite_A": {"tetragonal_along_a": 0.367, "polar_along_c": 0.276, "antipolar_along_c": 0.282}, "mean_stress_in_the_plane_GPa": -0.2, "rms_shift_from_the_pure_phase_A": 0.08}, "r²SCAN": {"a_b_c_A": [5.272, 5.001, 5.053]}, "PBEsol": {"a_b_c_A": [5.23, 4.986, 5.029]}, "LDA": {"a_b_c_A": [5.174, 4.95, 4.983]}, "gap_eV": {"r²SCAN+rVV10": 3.34, "r²SCAN": 3.35, "PBEsol": 2.95, "LDA": 2.97, "HSE06": 4.61}}, "monoclinic (P2₁/c)": {"search": "PET-MAD relaxed 18 starts, of which 18 kept this phase, and r²SCAN+rVV10 refined 2.", "r²SCAN+rVV10": {"a_b_c_A": [5.039, 5.14, 5.377], "angles_deg": [84.8, 88.4, 90.6], "volume_per_cation_site_A3": 34.65, "by_element": {"Ti": {"coordination": 5.3, "bond_A": 1.969, "bader_charge_e": 2.36}, "Hf": {"coordination": 6.4, "bond_A": 2.117, "bader_charge_e": 2.73}, "Zr": {"coordination": 6.1, "bond_A": 2.115, "bader_charge_e": 2.69}, "O": {"coordination": 3.1, "bond_A": 2.096, "bader_charge_e": -1.33}}, "mean_stress_in_the_plane_GPa": 2.4}, "r²SCAN": {"a_b_c_A": [5.054, 5.153, 5.398], "angles_deg": [84.8, 88.5, 90.8]}, "PBEsol": {"a_b_c_A": [5.037, 5.134, 5.371], "angles_deg": [84.8, 88.3, 90.5]}, "LDA": {"a_b_c_A": [4.996, 5.096, 5.316], "angles_deg": [84.9, 88.2, 90.4]}, "gap_eV": {"r²SCAN+rVV10": 3.55, "r²SCAN": 3.52, "PBEsol": 3.13, "LDA": 3.16, "HSE06": 4.83}, "last_filled_and_first_empty_levels'_shifts_from_the_polar_phase_eV": {"HSE06": [-0.14, 0.08]}}, "antipolar orthorhombic (Pbca)": {"search": "PET-MAD relaxed 20 starts, of which 20 kept this phase, and r²SCAN+rVV10 refined 2.", "r²SCAN+rVV10": {"a_b_c_A": [5.218, 4.977, 5.036], "angles_deg": [90.2, 90.2, 90.4], "volume_per_cation_site_A3": 32.69, "by_element": {"Ti": {"coordination": 6.5, "bond_A": 2.044, "bader_charge_e": 2.36}, "Hf": {"coordination": 6.9, "bond_A": 2.133, "bader_charge_e": 2.73}, "Zr": {"coordination": 6.8, "bond_A": 2.145, "bader_charge_e": 2.69}, "O": {"coordination": 3.4, "bond_A": 2.122, "bader_charge_e": -1.33}}, "mean_stress_in_the_plane_GPa": 1.4}, "r²SCAN": {"a_b_c_A": [5.235, 4.991, 5.052], "angles_deg": [90.2, 90.4, 90.6]}, "PBEsol": {"a_b_c_A": [5.211, 4.972, 5.028], "angles_deg": [90.2, 90.2, 90.4]}, "LDA": {"a_b_c_A": [5.166, 4.932, 4.983], "angles_deg": [90.2, 90.1, 90.3]}, "gap_eV": {"r²SCAN+rVV10": 3.32, "r²SCAN": 3.28, "PBEsol": 2.93, "LDA": 2.96, "HSE06": 4.57}, "last_filled_and_first_empty_levels'_shifts_from_the_polar_phase_eV": {"HSE06": [-0.09, -0.13]}}, "tetragonal (P4₂/nmc)": {"search": "PET-MAD relaxed 19 starts, of which 19 kept this phase, and r²SCAN+rVV10 refined 3.", "r²SCAN+rVV10": {"a_b_c_A": [5.254, 5.041, 5.04], "angles_deg": [89.4, 89.7, 89.3], "volume_per_cation_site_A3": 33.37, "by_element": {"Ti": {"coordination": 4.8, "bond_A": 1.918, "bader_charge_e": 2.35}, "Hf": {"coordination": 6.2, "bond_A": 2.114, "bader_charge_e": 2.73}, "Zr": {"coordination": 6.5, "bond_A": 2.141}, "O": {"coordination": 3.0, "bond_A": 2.095, "bader_charge_e": -1.33}}, "mean_stress_in_the_plane_GPa": 0.5, "rms_shift_from_the_pure_phase_A": 0.26, "share_of_Hf_and_Zr_with_eight_bonds_of_those_that_vacancies_allow": 0.54}, "PBEsol": {"a_b_c_A": [5.24, 5.035, 5.037], "angles_deg": [89.4, 89.7, 89.4]}, "LDA": {"a_b_c_A": [5.175, 4.995, 4.999], "angles_deg": [89.3, 89.8, 89.5]}, "gap_eV": {"r²SCAN+rVV10": 3.59, "PBEsol": 3.15, "LDA": 3.15, "HSE06": 4.87}, "last_filled_and_first_empty_levels'_shifts_from_the_polar_phase_eV": {"HSE06": [-0.12, 0.15]}}, "non-polar orthorhombic (Pbcn)": {"search": "PET-MAD relaxed 2 starts, of which 0 kept this phase, and r²SCAN+rVV10 refined 1.", "not_found": "In r²SCAN+rVV10 it relaxed to a structure nearer to the monoclinic phase. It ended 0.22 Å rms from the pure monoclinic phase, with 0 atoms over 0.7 Å from its sites, and 43% of the way to the Pbcn phase. That end lies at +12.5 meV per formula unit from the polar phase."}, "best-oriented polar": {"search": "PET-MAD relaxed 21 starts, of which 19 kept this phase, and r²SCAN+rVV10 refined 2.", "r²SCAN+rVV10": {"a_b_c_A": [5.24, 4.991, 5.036], "volume_per_cation_site_A3": 32.92, "by_element": {"Ti": {"coordination": 6.0, "bond_A": 2.011, "bader_charge_e": 2.36}, "Hf": {"coordination": 6.7, "bond_A": 2.126, "bader_charge_e": 2.73}, "Zr": {"coordination": 6.7, "bond_A": 2.139, "bader_charge_e": 2.69}, "O": {"coordination": 3.3, "bond_A": 2.113, "bader_charge_e": -1.33}}, "mean_stress_in_the_plane_GPa": -0.2}, "r²SCAN": {"a_b_c_A": [5.272, 5.001, 5.053]}, "PBEsol": {"a_b_c_A": [5.23, 4.986, 5.029]}, "LDA": {"a_b_c_A": [5.174, 4.95, 4.983]}, "gap_eV": {"r²SCAN+rVV10": 3.34, "r²SCAN": 3.35, "PBEsol": 2.95, "LDA": 2.97, "HSE06": 4.61}, "last_filled_and_first_empty_levels'_shifts_from_the_polar_phase_eV": {"HSE06": [0.0, 0.0]}}}, "r²SCAN+rVV10_structure_of_the_polar_phase": {"cell_A": [[10.48, -0.011, 0.0], [0.008, 9.981, 0.0], [0.008, -0.011, 10.072]], "fractional_positions": {"Ti": "0.0210 0.0041 0.0028; 0.2296 0.5084 0.2524; 0.5246 0.5014 0.5078; 0.4828 0.7411 0.7431", "Hf": "0.0168 0.0097 0.4989; 0.9833 0.2390 0.7515; 0.0148 0.5078 0.4984; 0.9853 0.7427 0.2514; 0.2644 0.2461 0.5018; 0.2665 0.7370 0.4954; 0.4855 0.2494 0.2532; 0.4832 0.2411 0.7514; 0.5164 0.5139 0.9940; 0.4807 0.7361 0.2488; 0.7331 0.0081 0.7535; 0.7659 0.2407 0.9981; 0.7661 0.2398 0.5016; 0.7655 0.7457 0.0021", "Zr": "0.9851 0.2401 0.2468; 0.0171 0.5103 0.0026; 0.9854 0.7430 0.7489; 0.2357 0.0101 0.2492; 0.2348 0.0049 0.7524; 0.2631 0.2452 0.0015; 0.2361 0.5097 0.7460; 0.2690 0.7396 0.9960; 0.5119 0.0066 0.0025; 0.5130 0.0076 0.4988; 0.7342 0.0094 0.2472; 0.7323 0.5082 0.2511; 0.7348 0.5117 0.7496; 0.7618 0.7414 0.5011", "O": "0.1350 0.1451 0.1265; 0.1163 0.1467 0.3775; 0.1350 0.1458 0.6274; 0.1088 0.1392 0.8806; 0.0685 0.4131 0.1839; 0.1844 0.4132 0.4258; 0.0661 0.4085 0.6772; 0.1836 0.4120 0.9270; 0.1408 0.6417 0.1307; 0.1116 0.6435 0.3756; 0.1348 0.6447 0.6237; 0.1168 0.6480 0.8765; 0.0651 0.9122 0.1741; 0.1828 0.9085 0.4273; 0.0679 0.9103 0.6776; 0.1806 0.9136 0.9357; 0.3857 0.1172 0.1286; 0.3657 0.1147 0.3777; 0.3841 0.1039 0.6278; 0.3627 0.1093 0.8775; 0.3128 0.3550 0.1896; 0.4375 0.3537 0.4390; 0.3159 0.3384 0.6817; 0.4331 0.3435 0.9295; 0.3863 0.6083 0.1165; 0.3509 0.6079 0.3594; 0.3941 0.6058 0.6131; 0.3706 0.6069 0.8649; 0.3214 0.8470 0.1708; 0.4293 0.8412 0.4245; 0.3192 0.8320 0.6817; 0.4342 0.8412 0.9166; 0.6343 0.1484 0.1266; 0.6149 0.1493 0.3771; 0.6329 0.1397 0.6276; 0.6126 0.1450 0.8766; 0.5656 0.4130 0.1768; 0.6816 0.4118 0.4363; 0.5654 0.4097 0.6749; 0.6837 0.4130 0.9292; 0.6347 0.6475 0.1245; 0.6052 0.6369 0.3794; 0.6323 0.6425 0.6255; 0.6125 0.6535 0.8701; 0.5648 0.9099 0.1822; 0.6818 0.9114 0.4318; 0.5631 0.8963 0.6832; 0.6853 0.9152 0.9360; 0.8890 0.1017 0.1168; 0.8663 0.1053 0.3733; 0.8837 0.1038 0.6236; 0.8620 0.1092 0.8712; 0.8160 0.3388 0.1794; 0.9305 0.3402 0.4300; 0.8149 0.3383 0.6813; 0.9334 0.3429 0.9300; 0.8855 0.6083 0.1264; 0.8631 0.6070 0.3760; 0.8850 0.6055 0.6253; 0.8658 0.6141 0.8771; 0.8148 0.8379 0.1845; 0.9333 0.8412 0.4311; 0.8156 0.8397 0.6845; 0.9371 0.8547 0.9368"}}, "notes_on_the_results": {"doubts": ["The cell that is listed as the monoclinic phase is strongly distorted, and lies 28% of the way to the polar phase.", "The cell that is listed as tetragonal is so only on average. It has distorted with the cell's own period, and only 54% of the Hf and Zr that could have eight bonds keep them. An undistorted tetragonal phase would lie higher.", "In r²SCAN, the tetragonal phase relaxed to a structure nearer to the polar phase. It ended 0.13 Å rms from the pure polar phase, with 0 atoms over 0.7 Å from its sites, and 16% of the way to the Pbcn phase."]}, "run_times": ["one phase's search with PET-MAD, and its r²SCAN+rVV10 relaxations in our DFT code, 5 runs (96 atoms): 179 to 444 s each on 4 vCPUs (AMD EPYC).", "one phase's search with PET-MAD, and its r²SCAN+rVV10 relaxations in our DFT code, 5 runs (96 atoms): 168 to 699 s each on 8 vCPUs (AMD EPYC).", "tighter r²SCAN+rVV10 relaxations of the phases in our DFT code, 6 runs (96 atoms): 64 to 109 s each on 8 vCPUs (AMD EPYC 9755, Intel Xeon).", "one phase's r²SCAN+rVV10 relaxations in our DFT code as a clamped film, with starts and steps from PET-MAD, 6 runs (96 atoms): 181 to 426 s each on 8 vCPUs (AMD EPYC, AMD EPYC 9755).", "r²SCAN+rVV10 single points in our DFT code, with a search for lower electronic states and Bader charges (96 atoms): 1,907 s on 8 vCPUs (AMD EPYC 9755).", "the phases, bands and saddle relaxed again in r²SCAN, in our DFT code, with steps from PET-MAD (96 atoms): 4,786 s on 8 vCPUs (AMD EPYC 9755).", "tighter r²SCAN relaxations of the phases in our DFT code (96 atoms): 318 s on 8 vCPUs (AMD EPYC 9755).", "r²SCAN single points in our DFT code, with a search for lower electronic states (96 atoms): 836 s on 8 vCPUs (AMD EPYC 9755).", "the phases, bands and saddle relaxed again in PBEsol, in our DFT code, with steps from PET-MAD (96 atoms): 1,199 s on 8 vCPUs (AMD EPYC 9755).", "tighter PBEsol relaxations of the phases in our DFT code (96 atoms): 241 s on 8 vCPUs (AMD EPYC 9755).", "PBEsol single points in our DFT code, with a search for lower electronic states (96 atoms): 243 s on 8 vCPUs (AMD EPYC 9755).", "the phases, bands and saddle relaxed again in LDA, in our DFT code, with steps from PET-MAD (96 atoms): 1,852 s on 8 vCPUs (AMD EPYC 9755).", "tighter LDA relaxations of the phases in our DFT code (96 atoms): 213 s on 8 vCPUs (AMD EPYC 9755).", "LDA single points in our DFT code, with a search for lower electronic states (96 atoms): 231 s on 8 vCPUs (AMD EPYC 9755).", "HSE06 single points in our DFT code, with a search for lower electronic states, 2 runs (96 atoms): 73 to 89 s each on one H100.", "r²SCAN+rVV10 single points in our DFT code, with a search for lower electronic states (96 atoms): 237 s on 8 vCPUs (AMD EPYC 9755)."]}